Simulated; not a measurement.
{"formula": "C10H7F2N3O", "space_group": "P-1", "property": "refractive index and optical absorption", "method": {"name": "r²SCAN+rVV10 by independent particles, moved to HSE06's gap, without excitons, local fields, phonons or spin–orbit coupling", "program": "dft", "known_error": "In our tests on three crystals of molecules or rare-gas atoms the refractive index was 6 to 9% too high, partly because their relaxed cells are denser than the measured ones."}, "notes": ["Local fields, which are strong in a molecule or a molecular ion, would lower the index most along its bonds, and can halve the birefringence, though they hardly changed a carbonate's.", "The onsets rest on HSE06's gap, which is too narrow in such crystals, and leave out excitons, which lower a real edge and so take back much of that error, or reverse it. In our two tests, that gap lay 0.3 and 0.4 eV above the measured edge of absorption.", "Coordinates of k are in the reciprocal axes of the conventional cell.", "The remaining notes are on the crystal's structure and ground state.", "In a crystal of molecules, the gap in r²SCAN+rVV10 was typically 35 to 45% narrower than by G₀W₀ in our tests."], "structure": {"cell": {"a": 4.65, "b": 9.672, "c": 10.361, "alpha": 77.29, "beta": 80.61, "gamma": 89.08}, "sites": [["C", "2i", 0.0635, 0.3141, 0.2605], ["C", "2i", 0.1072, 0.1647, 0.1073], ["C", "2i", 0.0961, 0.7588, 0.9619], ["C", "2i", 0.1408, 0.6025, 0.8047], ["C", "2i", 0.1654, 0.4166, 0.6599], ["C", "2i", 0.1896, 0.1973, 0.2196], ["C", "2i", 0.2169, 0.6434, 0.9167], ["C", "2i", 0.2091, 0.153, 0.6909], ["C", "2i", 0.2781, 0.4748, 0.7673], ["C", "2i", 0.3905, 0.8478, 0.435], ["H", "2i", 0.0702, 0.6026, 0.314], ["H", "2i", 0.0046, 0.1257, 0.7574], ["H", "2i", 0.1595, 0.7893, 0.0477], ["H", "2i", 0.208, 0.496, 0.5656], ["H", "2i", 0.2008, 0.8846, 0.4919], ["H", "2i", 0.3502, 0.1354, 0.2714], ["H", "2i", 0.3739, 0.5815, 0.9698], ["O", "2i", 0.4744, 0.4161, 0.8221], ["N", "2i", 0.3042, 0.2871, 0.6406], ["N", "2i", 0.3967, 0.0639, 0.6447], ["N", "2i", 0.4354, 0.7114, 0.44], ["F", "2i", 0.1467, 0.3453, 0.3692], ["F", "2i", 0.2333, 0.0541, 0.0633]], "relaxed_in": "r²SCAN+rVV10", "starting_structure": "a measured one from the Crystallography Open Database"}, "values": {"refractive_index_at_long_wavelengths": 1.75, "electronic_permittivity": 3.06, "refractive_index_at_589_nm": 1.79, "refractive_index_at_589_nm_by_polarisation": {"at 52° from a": 1.6, "at 30° from c": 1.76, "at 31° from b": 2.0}, "birefringence_at_long_wavelengths": 0.343, "birefringence_at_589_nm": 0.395, "abbe_number": 22, "onset_of_direct_absorption_at_1_per_μm_eV": 4.37, "onset_above_band_gap_eV": 0.14, "onset_of_direct_absorption_at_10_per_μm_eV": 4.45, "direct_absorption_at_589_nm_per_μm": 0, "efficiency_of_an_ideal_solar_cell_0.5_μm_thick_by_direct_absorption_percent": 0.0}, "ground_state": {"method": "r²SCAN+rVV10", "program": "dft", "energy_above_hull_meV_per_atom": 338, "magnetic_order": "none"}, "notes_on_the_results": {"notes": ["Every transition is moved up by 0.82 eV, which makes the least direct gap 4.29 eV, as in HSE06. The band gap in HSE06 is 4.23 eV, and without phonons nothing is absorbed between the two.", "The transition across r²SCAN+rVV10's least direct gap, at the zone-boundary point k = (0.5, −0.5, 0), is forbidden or nearly so: its Kane energy 2|p|²/m is under 0.01 eV. The first transition at that point whose mean Kane energy is 1 eV or more lies 0.42 eV higher.", "Some polarisation reaches 1 per μm at 4.33 eV, and at 4.58 eV all of them do, a spread of 0.25 eV. The first polarisation lies at 37° from c and the last at 54° from a, 82° apart.", "Up to 11 eV, the mean ε₂, smoothed by 0.1 eV, has peaks of 3.7 at 4.7 eV, 2.7 at 6.3 eV, 2.5 at 7.0 eV and 1.5 at 8.4 eV.", "The remaining notes are on the crystal's structure and ground state.", "Its volume ends 9% smaller than in the measured structure from which it began. The calculation leaves out thermal and zero-point expansion."]}, "run_times": {"this_property": ["HSE06 single point with band energies (46 atoms, 16 k-points, bands at 5 k-points): 25 s on 16 vCPUs (AMD EPYC).", "r²SCAN+rVV10 single point with independent-particle optics (46 atoms, 48 k-points, 12-point k-mesh for the optics, 192 bands, k·p interpolation between the k-points): 35 s on 16 vCPUs (AMD EPYC).", "r²SCAN+rVV10 single point with independent-particle optics (46 atoms, 48 k-points, 1 k-point for the optics, 65 empty bands): 27 s on 16 vCPUs (AMD EPYC).", "Together these used 23 vCPU-minutes."]}}